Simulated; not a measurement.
{"formula": "Y3Cu", "space_group": "Pnma", "property": "relaxed structure and formation energy", "method": {"name": "r²SCAN", "program": "dft", "known_error": "On alloys and other crystals with few anions or none in our tests, it missed measured formation enthalpies by 0.05 eV per atom and volumes by 1.5% on average. Its competing phases and elements may have used any of our builds. Put on one zero, their energies agreed within 0.13 meV per atom in nine of ten, but about one magnetic run in fifty ended in another state."}, "notes": ["A learned potential took the relaxation's first steps, and DFT finished it. No distortion of lower symmetry was looked for, except any that an order of spins or orbitals brings, so the crystal may be unstable against one.", "The hull is built from a list of measured and predicted phases of these elements, in the same method. Most of those were relaxed by a learned potential and then loosely by DFT, which in a few left the potential's cell as it was.", "In our tests the cohesive energies of 22 transition metals missed by 0.4 eV per atom on average, and a compound carries its elements' errors in proportion.", "The states at the Fermi level are averaged over about 0.1 eV.", "A label such as Y1 counts that element's sites, in the structure's order.", "The formation energy is relative to hcp Y (ferromagnetic in r²SCAN, unlike the real metal; the moments lower that metal by about 40 meV per Y atom) and fcc Cu.", "Our list of phases has no other structure of this formula, so none was compared."], "caution": "Some of these results are doubtful; see the notes after them.", "values": {"formation_energy_eV_per_atom": -0.109, "energy_above_hull_meV_per_atom": 12, "cohesive_energy_eV_per_atom": 4.17, "band_gap_eV": 0.0, "states_at_fermi_level_per_eV_per_atom": 1.04, "unenhanced_sommerfeld_coefficient_mJ_per_K2_per_mol_of_atoms": 2.46, "density_g_per_cm3": 4.96, "volume_Å3_per_atom": 27.63, "magnetic_order": "ferromagnetic", "kind_of_order_is_decided_in_this_method": true, "net_moment_μB_per_formula_unit": 0.64, "dimensions_of_bonding": 3, "is_polar": false, "nearest_neighbours_Å": {"Y–Cu": 2.83}, "neighbours": {"Y1": "2 Cu at 2.85 and 2.86 Å (135° apart) and 10 Y at 3.59 to 3.76 Å", "Y2": "3 Cu (1 at 2.83, 1 at 2.90 and 1 at 3.48 Å, the nearest two 97° apart) and 10 Y at 3.59 to 3.70 Å", "Cu": "8 Y (6 at 2.83 to 2.90 and 2 at 3.48 Å)"}, "lowest_mixture_of_other_formulas": [{"formula": "YCu", "space_group": "Pnma", "share_of_atoms": 0.5, "formation_energy_eV_per_atom": -0.242, "structure_is_from": "the Materials Project"}, {"formula": "Y", "share_of_atoms": 0.5}], "energy_above_that_mixture_meV_per_atom": 12}, "structure": {"cell": {"a": 6.949, "b": 9.817, "c": 6.479}, "sites": [["Y", "4c", 0.0249, 0.25, 0.1397], ["Y", "8d", 0.1819, 0.0638, 0.6807], ["Cu", "4c", 0.394, 0.25, 0.9443]], "relaxed_in": "r²SCAN", "before_relaxation": {"source": "a calculated one from the Alexandria database", "space_group": "Pnma", "cell": {"a": 6.881, "b": 9.769, "c": 6.518}, "sites": [["Y", "4c", 0.0196, 0.25, 0.1334], ["Y", "8d", 0.1898, 0.0606, 0.6859], ["Cu", "4c", 0.4037, 0.25, 0.9491]]}}, "notes_on_the_results": {"notes": ["The relaxed crystal is itself among the listed phases, one from Alexandria.", "DFT often gives a metal weak moments that the real one lacks, so this one's may not be real."]}, "run_times": {"relaxation_and_ground_state": ["The learned potential PET-MAD, first guess at the structure, which DFT may not use (16 atoms): 13 s on 4 vCPUs (Intel Xeon).", "r²SCAN single point, 3 runs (16 atoms): from 25 s (216 k-points) to 4.0 min (192 k-points, spin-polarised) on 4 vCPUs, summing to 4.9 min.", "r²SCAN relaxation (16 atoms, 90 k-points, spin-polarised, 5 steps): 2.9 min on 4 vCPUs (AMD EPYC).", "r²SCAN relaxation (16 atoms, 90 k-points, 7 steps): 4 s on one H100 GPU.", "r²SCAN single point (16 atoms, 96 k-points, light settings): 16 s on 4 vCPUs (AMD EPYC).", "r²SCAN single point, 7 runs (16 atoms, 96 k-points, spin-polarised, light settings): 21 to 62 s each on 16 vCPUs (AMD EPYC), summing to 4.9 min.", "r²SCAN single point with band energies (16 atoms, 192 k-points, bands at 116 k-points, spin-polarised): 3.8 min on 4 vCPUs (Intel Xeon 6975P-C).", "Together these used 2.1 vCPU-hours and 4 s of an H100."]}}